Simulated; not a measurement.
{"formula": "C16H20CoN14S2", "space_group": "P-1", "property": "electric field gradients and quadrupole couplings", "method": {"name": "r²SCAN+rVV10", "program": "dft", "known_error": "In our tests on 74 crystals, none a known magnet or with a U, 83 quadrupole couplings lay typically 10% from the measured ones, but small ones can be far off, and in four salts with nearly degenerate d orbitals Fe's Mössbauer splittings were mostly 1.6 to 3 times too large."}, "notes": ["The gradients are for atoms at rest. Vzz is the tensor's principal value of largest size. A coupling is the size of eQVzz/h, for the isotope's tabulated quadrupole moment Q (Stone, IAEA, INDC(NDS)-0833, 2021). A site's number counts its element's sites in the structure's order.", "The gradients are those of the magnetic state, whose order, uneven filling of the orbitals or slight distortion can give a site a gradient or an asymmetry that the structure's symmetry forbids. Where it makes a site's atoms differ, the largest is given. An NQR line leaves out the hyperfine field of that order, which would split it.", "Our tests had no ²H, and no ¹⁴N in a molecule. Where water or a CH₃, NH₃ or NH₄ group turns, a measured coupling is an average, and can be far smaller.", "The remaining notes are on the crystal's structure and ground state.", "Without a U, the gap in r²SCAN+rVV10 of a compound with moments on an open d shell can be several times too narrow.", "r²SCAN+rVV10 can choose the wrong magnetic order, or give one to a crystal that really has none."], "caution": "Some of these results are doubtful; see the notes after them.", "values": {"sites": {"Co": {"Vzz_1e21_V_per_m2": 11.3, "asymmetry": 0.32, "Vzz_axis": "at 55° to its shortest bond (to N)", "isotope": "59Co", "quadrupole_coupling_size_MHz": 115, "highest_NQR_line_MHz": 24.4}, "C1": {"Vzz_1e21_V_per_m2": -2.25, "asymmetry": 0.56}, "C2": {"Vzz_1e21_V_per_m2": -3.3, "asymmetry": 0.15}, "C3": {"Vzz_1e21_V_per_m2": -2.33, "asymmetry": 0.29}, "C4": {"Vzz_1e21_V_per_m2": 0.82, "asymmetry": 0.97}, "C5": {"Vzz_1e21_V_per_m2": -2.36, "asymmetry": 0.29}, "C6": {"Vzz_1e21_V_per_m2": 3.65, "asymmetry": 0.25}, "C7": {"Vzz_1e21_V_per_m2": 3.75, "asymmetry": 0.34}, "C8": {"Vzz_1e21_V_per_m2": -2.03, "asymmetry": 0.47}, "N1": {"Vzz_1e21_V_per_m2": -2.97, "asymmetry": 0.03, "isotope": "14N", "quadrupole_coupling_size_MHz": 1.47, "highest_NQR_line_MHz": 1.11}, "N2": {"Vzz_1e21_V_per_m2": -5.95, "asymmetry": 0.28, "isotope": "14N", "quadrupole_coupling_size_MHz": 2.94, "highest_NQR_line_MHz": 2.41}, "N3": {"Vzz_1e21_V_per_m2": -8.77, "asymmetry": 0.81, "isotope": "14N", "quadrupole_coupling_size_MHz": 4.33, "highest_NQR_line_MHz": 4.13}, "N4": {"Vzz_1e21_V_per_m2": -5.93, "asymmetry": 0.63, "isotope": "14N", "quadrupole_coupling_size_MHz": 2.93, "highest_NQR_line_MHz": 2.66}, "N5": {"Vzz_1e21_V_per_m2": -5.87, "asymmetry": 0.29, "isotope": "14N", "quadrupole_coupling_size_MHz": 2.9, "highest_NQR_line_MHz": 2.39}, "N6": {"Vzz_1e21_V_per_m2": -8.98, "asymmetry": 0.75, "isotope": "14N", "quadrupole_coupling_size_MHz": 4.44, "highest_NQR_line_MHz": 4.16}, "N7": {"Vzz_1e21_V_per_m2": -5.66, "asymmetry": 0.69, "isotope": "14N", "quadrupole_coupling_size_MHz": 2.8, "highest_NQR_line_MHz": 2.58}, "H1": {"Vzz_1e21_V_per_m2": 2.86, "asymmetry": 0.08, "isotope": "2H", "quadrupole_coupling_size_MHz": 0.198, "highest_NQR_line_MHz": 0.152}, "H2": {"Vzz_1e21_V_per_m2": 2.72, "asymmetry": 0.03, "isotope": "2H", "quadrupole_coupling_size_MHz": 0.188, "highest_NQR_line_MHz": 0.143}, "H3": {"Vzz_1e21_V_per_m2": 2.68, "asymmetry": 0.02, "isotope": "2H", "quadrupole_coupling_size_MHz": 0.185, "highest_NQR_line_MHz": 0.14}, "H4": {"Vzz_1e21_V_per_m2": 2.78, "asymmetry": 0.07, "isotope": "2H", "quadrupole_coupling_size_MHz": 0.192, "highest_NQR_line_MHz": 0.148}, "H5": {"Vzz_1e21_V_per_m2": 2.79, "asymmetry": 0.06, "isotope": "2H", "quadrupole_coupling_size_MHz": 0.193, "highest_NQR_line_MHz": 0.148}, "H6": {"Vzz_1e21_V_per_m2": 2.69, "asymmetry": 0.07, "isotope": "2H", "quadrupole_coupling_size_MHz": 0.186, "highest_NQR_line_MHz": 0.143}, "H7": {"Vzz_1e21_V_per_m2": 2.62, "asymmetry": 0.09, "isotope": "2H", "quadrupole_coupling_size_MHz": 0.181, "highest_NQR_line_MHz": 0.139}, "H8": {"Vzz_1e21_V_per_m2": 2.62, "asymmetry": 0.06, "isotope": "2H", "quadrupole_coupling_size_MHz": 0.181, "highest_NQR_line_MHz": 0.138}, "H9": {"Vzz_1e21_V_per_m2": 2.68, "asymmetry": 0.07, "isotope": "2H", "quadrupole_coupling_size_MHz": 0.185, "highest_NQR_line_MHz": 0.142}, "H10": {"Vzz_1e21_V_per_m2": 2.9, "asymmetry": 0.07, "isotope": "2H", "quadrupole_coupling_size_MHz": 0.201, "highest_NQR_line_MHz": 0.154}, "S": {"Vzz_1e21_V_per_m2": 20.7, "asymmetry": 0.07, "isotope": "33S", "quadrupole_coupling_size_MHz": 34.8, "highest_NQR_line_MHz": 17.4}}}, "structure": {"cell": {"a": 7.621, "b": 8.344, "c": 9.677, "alpha": 77.61, "beta": 72.36, "gamma": 67.26}, "sites": [["Co", "1a", 0, 0, 0], ["C", "2i", 0.1395, 0.3248, 0.8618], ["C", "2i", 0.168, 0.0296, 0.2464], ["C", "2i", 0.1742, 0.1763, 0.6977], ["C", "2i", 0.2267, 0.4906, 0.4013], ["C", "2i", 0.3408, 0.69, 0.8479], ["C", "2i", 0.3516, 0.3383, 0.4877], ["C", "2i", 0.3507, 0.5466, 0.2577], ["C", "2i", 0.4632, 0.7916, 0.9624], ["N", "2i", 0.082, 0.0702, 0.1543], ["N", "2i", 0.1041, 0.1859, 0.8404], ["N", "2i", 0.2255, 0.4013, 0.741], ["N", "2i", 0.2469, 0.3044, 0.6374], ["N", "2i", 0.2915, 0.8144, 0.9323], ["N", "2i", 0.3865, 0.339, 0.0976], ["N", "2i", 0.4678, 0.4022, 0.1702], ["H", "2i", 0.1076, 0.365, 0.9682], ["H", "2i", 0.1157, 0.4535, 0.3798], ["H", "2i", 0.1529, 0.6038, 0.4633], ["H", "2i", 0.1729, 0.0825, 0.6368], ["H", "2i", 0.2448, 0.6631, 0.8009], ["H", "2i", 0.2571, 0.6481, 0.1938], ["H", "2i", 0.4015, 0.2181, 0.4372], ["H", "2i", 0.4535, 0.5971, 0.2755], ["H", "2i", 0.4806, 0.362, 0.4932], ["H", "2i", 0.4757, 0.8696, 0.0322], ["S", "2i", 0.2912, 0.9674, 0.37]], "relaxed_in": "r²SCAN+rVV10", "starting_structure": "a measured one from the Crystallography Open Database"}, "ground_state": {"method": "r²SCAN+rVV10", "program": "dft", "energy_above_hull_meV_per_atom": 216, "magnetic_order": "ferromagnetic", "kind_of_order_is_decided_in_this_method": false}, "notes_on_the_results": {"notes": ["By Löwdin's projections, Co's d orbitals hold 7.25 electrons, and dxy + dx²−y² − (dxz + dyz)/2 − dz² is +0.42, with z along the axis of Vzz. These counts move charge from anions to cations, so they compare only between sites with like neighbours, and to about 0.03 electron. A positive imbalance makes Vzz more positive, but uneven p orbitals, which aren't counted, often outweigh it.", "Where the asymmetry is near 1, Vzz's sign and axis say little.", "The remaining notes are on the crystal's structure and ground state.", "Its volume ends 6% smaller than in the measured structure from which it began. The calculation leaves out thermal and zero-point expansion.", "The magnetic order is undecided, since the lowest states are too close to rank with confidence. The spins lie 7.6 Å or more apart and hardly couple, so they would be paramagnetic at all but the lowest temperatures."]}, "run_times": {"this_property": ["r²SCAN+rVV10 single point with electric field gradients (53 atoms, 80 k-points, spin-polarised): 1.8 min on 16 vCPUs (AMD EPYC).", "r²SCAN+rVV10 single point (53 atoms, 80 k-points, spin-polarised): 1.7 min on 16 vCPUs (AMD EPYC).", "Together these used 57 vCPU-minutes."]}}